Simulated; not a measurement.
{"formula": "CaLuCuTe3", "space_group": "P2_1/m", "property": "electric field gradients and quadrupole couplings", "method": {"name": "r²SCAN+rVV10", "program": "dft", "known_error": "In our tests on 74 crystals, 83 quadrupole couplings of various elements lay typically 10% from the measured ones, and within 25% four times in five, though small ones can be far off."}, "notes": ["The gradients are for atoms at rest. Vzz is the tensor's principal value of largest size. A coupling is the size of eQVzz/h, for the isotope's tabulated quadrupole moment Q (Stone, IAEA, INDC(NDS)-0833, 2021). A site's number counts its element's sites in the structure's order.", "Spin–orbit coupling is left out, which can move the gradients at and beside Lu and Te. In our tests it moved some heavy elements' by next to nothing, and Bi's in Bi₂Se₃ by over half.", "The remaining notes are on the crystal's structure and ground state.", "r²SCAN+rVV10 puts Cu's and Ag's filled d levels too high, so such a compound's gap is typically 0.6 to 1.1 eV too narrow, and can close.", "With spin–orbit coupling a gap in r²SCAN+rVV10 is usually too narrow, so it needn't be nearer the real one than the gap without."], "caution": "Some of these results are doubtful; see the notes after them.", "structure": {"cell": {"a": 8.414, "b": 4.185, "c": 9.838, "beta": 102.91}, "sites": [["Ca", "2e", 0.198, 0.25, 0.275], ["Lu", "2e", 0.6774, 0.25, 0.167], ["Cu", "2e", 0.0719, 0.25, 0.5781], ["Te", "2e", 0.0783, 0.25, 0.8505], ["Te", "2e", 0.5819, 0.25, 0.8473], ["Te", "2e", 0.751, 0.25, 0.4755]], "relaxed_in": "r²SCAN+rVV10", "starting_structure": "a calculated one from the Open Quantum Materials Database"}, "values": {"sites": {"Ca": {"Vzz_1e21_V_per_m2": -1.28, "asymmetry": 0.6, "isotope": "43Ca", "quadrupole_coupling_size_MHz": 1.27, "highest_NQR_line_MHz": 0.261}, "Lu": {"Vzz_1e21_V_per_m2": -2.27, "asymmetry": 0.44, "isotope": "175Lu", "quadrupole_coupling_size_MHz": 192, "highest_NQR_line_MHz": 40.3}, "Cu": {"Vzz_1e21_V_per_m2": -0.35, "asymmetry": 0.75, "Vzz_axis": "along b", "isotope": "63Cu", "quadrupole_coupling_size_MHz": 1.84, "highest_NQR_line_MHz": 1.0}, "Te1": {"Vzz_1e21_V_per_m2": 10.4, "asymmetry": 0.14}, "Te2": {"Vzz_1e21_V_per_m2": -2.61, "asymmetry": 0.41}, "Te3": {"Vzz_1e21_V_per_m2": -15.7, "asymmetry": 0.96}}}, "ground_state": {"method": "r²SCAN+rVV10", "program": "dft", "energy_above_hull_meV_per_atom": 14, "magnetic_order": "none"}, "notes_on_the_results": {"notes": ["By Löwdin's projections, Cu's d orbitals hold 9.83 electrons, and dxy + dx²−y² − (dxz + dyz)/2 − dz² is −0.01, with z along the axis of Vzz. These counts move charge from anions to cations, so they compare only between sites with like neighbours, and to about 0.03 electron. A positive imbalance makes Vzz more positive, but uneven p orbitals, which aren't counted, often outweigh it.", "Where the asymmetry is near 1, Vzz's sign and axis say little."]}, "run_times": {"this_property": ["r²SCAN+rVV10 single point with electric field gradients (12 atoms, 120 k-points): 23 s on 16 vCPUs (Intel Xeon).", "r²SCAN+rVV10 single point (12 atoms, 120 k-points): 42 s on 16 vCPUs (Intel Xeon).", "Together these used 17 vCPU-minutes."]}}